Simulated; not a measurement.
{"material": "amorphous La₂O₃", "defect": "interstitial Au", "method": "These results are calculated by density functional theory, in the hybrid HSE06 unless a key names another functional. The film is modelled by 6 periodic cells, with no surface, which were chosen from 9 for a low energy and a wide gap. First the learned potential PET-MAD-S 1.6 quenched them from the melt at about 400 K/ps, with springs to keep hot anions from pairing. r²SCAN then aged each by keeping whichever of over 100 local disturbances lowered it, and r²SCAN+rVV10 relaxed it to zero stress. Plain r²SCAN then relaxed its atoms once more. Each site is a random hollow of a cell. The film only relaxes about the defect, and isn't melted or annealed with it, so an impurity that was there during growth may be bonded otherwise. The search can move the defect by a bond or more, and to another place at each charge. Our plane-wave PAW DFT code relaxed each charge at fixed volume and spin, first in r²SCAN (500 eV) from distorted starts and from the neighbouring charges' structures, and then in HSE06 (450 eV) from the best of those, at Γ. Spin–orbit coupling and zero-point motion are left out. Charged cells have Kumagai and Oba's correction, and vertical levels that of Gake et al., both in our own code, with the film's dielectric constants from perturbation theory in r²SCAN, at Γ in one to three of its cells.", "known_error": "In our tests, mostly on vacancies, H and main-group guests in oxides and nitrides, a site's thermodynamic level in HSE06 moved by 0.05 eV in VASP at the same structures (root mean square), by 0.2 in a cell four times as large, and by 0.2 with 60% more starts, which moved a mean of six sites by 0.1. Most hardly moved, and a few by 1 eV or more. Those starts moved HSE06's vertical levels by 0.4 eV, and formation energies in both HSE06 and r²SCAN by 0.2, apart from two sites in Si₃N₄. Where we compared them, HSE06's gaps of such cells lay from about 1.5 eV under measured ones (SiO₂ and AlN) to about 1 over (Nb₂O₅), so whether a level near an edge is in a real film's gap isn't settled.", "check_against_measurements": "In HSE06, eleven vertical levels in amorphous oxides were 0.9 eV from measured absorption, photoemission and detrapping energies (root mean square), which misses our bar of 0.6, though an absorption also has the attraction that these leave out. The error in a change was 1.2 eV, against 2.1 for predicting none. HSE06's thermodynamic levels in two silicate glasses failed against redox potentials in melts: under 80% of pairs were in order, and changes were worse than predicting none. A melt compensates each charge and these cells don't, and the errors follow the defect's charge, by about 1 eV for each unit.", "definitions": "A level is the Fermi level at which two relaxed charges are equal in energy, whatever barrier lies between them. A vertical level keeps the atoms of its first charge, and has no attraction between electron and hole. Each method's edges are its own highest filled and lowest empty levels of the same cell with nothing added. They can be tail states, and they and the film's own traps can lie on the miscoordinated atoms that a fast quench leaves. U is the level at which a charge gains an electron less that at which it loses one. It is given only at sites where every carrier is on or beside the defect, and the spin on the Au changes in both steps with no bond between anions made or broken, so its mean needn't be the difference of the mean levels. A carrier counts as spread if under about half of it lies in a sphere of 15 atoms' volume. So small a cell can't hold a shallow, hydrogen-like state. A state with no unpaired electron is spin-restricted. Each method has its own state of each charge, which is the lowest that it found, except that one with a spread carrier has to be 0.7 eV lower to count, and one with a carrier trapped elsewhere 0.5 eV. Charges that weren't tried can be lower, as the film itself can trap further carriers. A bond is any contact within 0.45 Å of the covalent radii's sum that no third atom bridges at over 80°. Formation energies have the Fermi level at the method's own valence edge, and exchange atoms with fcc Au. They leave out what the glass itself gained, where undoing the defect shows a gain. If the Au held all the change, its formal valence would be the charge.", "charges_tried": ["+3", "+2", "+1", "0", "−1"], "sites": 4, "further_sites_left_out_as_their_cells_began_to_crystallise_in_the_search": ["site 1 of 6", "site 5 of 6"], "levels": [{"charges": "+3/+2", "above_valence_edge_in_hse06_ev": {"mean": 1.67, "standard_deviation": 0.51, "sites": 4}, "below_conduction_edge_in_hse06_ev": {"mean": 3.07, "standard_deviation": 0.43, "sites": 4}, "above_valence_edge_by_site_in_hse06_ev": [2.36, 1.39, 1.72, 1.19], "above_valence_edge_where_all_carriers_are_on_or_beside_the_defect_in_hse06_ev": {"mean": 1.82, "standard_deviation": 0.49, "sites": 3}, "above_valence_edge_in_r2scan_ev": {"mean": 0.91, "standard_deviation": 0.52, "sites": 4}, "notes_on_hse06": ["At 1 of the 4 sites a carrier lies mainly on the film's atoms beyond the defect's first neighbours at charge +2, in a trap that the film has anyway or that the defect made."]}, {"charges": "+2/+1", "above_valence_edge_in_hse06_ev": {"mean": 1.05, "standard_deviation": 0.41, "sites": 4}, "below_conduction_edge_in_hse06_ev": {"mean": 3.68, "standard_deviation": 0.37, "sites": 4}, "above_valence_edge_by_site_in_hse06_ev": [1.63, 0.72, 0.83, 1.01], "above_valence_edge_where_all_carriers_are_on_or_beside_the_defect_in_hse06_ev": {"mean": 1.06, "standard_deviation": 0.5, "sites": 3}, "above_valence_edge_in_r2scan_ev": {"mean": 0.42, "standard_deviation": 0.42, "sites": 4}, "notes_on_hse06": ["At 1 of the 4 sites a carrier lies mainly on the film's atoms beyond the defect's first neighbours at charge +2, in a trap that the film has anyway or that the defect made."]}, {"charges": "+1/0", "above_valence_edge_in_hse06_ev": {"mean": 3.46, "standard_deviation": 0.43, "sites": 4}, "below_conduction_edge_in_hse06_ev": {"mean": 1.27, "standard_deviation": 0.34, "sites": 4}, "above_valence_edge_by_site_in_hse06_ev": [3.99, 3.34, 3.56, 2.95], "above_valence_edge_in_r2scan_ev": {"mean": 2.63, "standard_deviation": 0.4, "sites": 4}}, {"charges": "0/−1", "above_valence_edge_in_hse06_ev": {"mean": 1.71, "standard_deviation": 0.34, "sites": 4}, "below_conduction_edge_in_hse06_ev": {"mean": 3.02, "standard_deviation": 0.35, "sites": 4}, "above_valence_edge_by_site_in_hse06_ev": [2.11, 1.51, 1.36, 1.85], "above_valence_edge_in_r2scan_ev": {"mean": 1.0, "standard_deviation": 0.27, "sites": 4}}, {"charges": "+3/+1", "above_valence_edge_in_hse06_ev": {"mean": 1.36, "standard_deviation": 0.44, "sites": 4}, "below_conduction_edge_in_hse06_ev": {"mean": 3.38, "standard_deviation": 0.37, "sites": 4}, "above_valence_edge_by_site_in_hse06_ev": [2.0, 1.05, 1.28, 1.1], "above_valence_edge_in_r2scan_ev": {"mean": 0.67, "standard_deviation": 0.45, "sites": 4}}, {"charges": "+1/−1", "above_valence_edge_in_hse06_ev": {"mean": 2.58, "standard_deviation": 0.31, "sites": 4}, "below_conduction_edge_in_hse06_ev": {"mean": 2.15, "standard_deviation": 0.25, "sites": 4}, "above_valence_edge_by_site_in_hse06_ev": [3.05, 2.43, 2.46, 2.4], "above_valence_edge_in_r2scan_ev": {"mean": 1.81, "standard_deviation": 0.27, "sites": 4}}], "vertical_levels": [{"from_charge": "+3", "to_charge": "+2", "above_valence_edge_in_hse06_ev": {"mean": 3.74, "standard_deviation": 0.2, "sites": 4}, "below_conduction_edge_in_hse06_ev": {"mean": 0.99, "standard_deviation": 0.14, "sites": 4}, "above_valence_edge_by_site_in_hse06_ev": [4.04, 3.61, 3.71, 3.61]}, {"from_charge": "+2", "to_charge": "+3", "above_valence_edge_in_hse06_ev": {"mean": -0.06, "standard_deviation": 0.7, "sites": 3}, "below_conduction_edge_in_hse06_ev": {"mean": 4.82, "standard_deviation": 0.66, "sites": 3}, "above_valence_edge_by_site_in_hse06_ev": [0.76, -0.48, -0.45, null], "notes_on_hse06": ["At 2 of the 4 sites it lies within the valence band.", "At 1 of the 4 sites there is no value, as a carrier lay away from the defect, the orbital nearest the gap wasn't the defect's, the changed state wasn't found on it, or a calculation failed. The mean leaves such sites out."]}, {"from_charge": "+2", "to_charge": "+1", "above_valence_edge_in_hse06_ev": {"mean": 2.58, "standard_deviation": 0.83, "sites": 3}, "below_conduction_edge_in_hse06_ev": {"mean": 2.18, "standard_deviation": 0.8, "sites": 3}, "above_valence_edge_by_site_in_hse06_ev": [3.54, 2.21, 2.0, null], "notes_on_hse06": ["At 1 of the 4 sites there is no value, as a carrier lay away from the defect, the orbital nearest the gap wasn't the defect's, the changed state wasn't found on it, or a calculation failed. The mean leaves such sites out."]}, {"from_charge": "+1", "to_charge": "+2", "above_valence_edge_in_hse06_ev": {"mean": -0.04, "standard_deviation": 0.16, "sites": 2}, "below_conduction_edge_in_hse06_ev": {"mean": 4.86, "standard_deviation": 0.15, "sites": 2}, "above_valence_edge_by_site_in_hse06_ev": [0.07, null, -0.15, null], "notes_on_hse06": ["At 2 of the 4 sites there is no value, as a carrier lay away from the defect, the orbital nearest the gap wasn't the defect's, the changed state wasn't found on it, or a calculation failed. The mean leaves such sites out.", "At 1 of the 4 sites it lies within the valence band."]}, {"from_charge": "0", "to_charge": "+1", "above_valence_edge_in_hse06_ev": {"mean": 1.27, "standard_deviation": 0.6, "sites": 4}, "below_conduction_edge_in_hse06_ev": {"mean": 3.46, "standard_deviation": 0.51, "sites": 4}, "above_valence_edge_by_site_in_hse06_ev": [2.07, 0.92, 1.39, 0.71]}, {"from_charge": "0", "to_charge": "−1", "above_valence_edge_in_hse06_ev": {"mean": 3.56, "standard_deviation": 0.44, "sites": 4}, "below_conduction_edge_in_hse06_ev": {"mean": 1.17, "standard_deviation": 0.35, "sites": 4}, "above_valence_edge_by_site_in_hse06_ev": [4.12, 3.37, 3.68, 3.08]}, {"from_charge": "−1", "to_charge": "0", "above_valence_edge_in_hse06_ev": {"mean": 0.4, "standard_deviation": 0.3, "sites": 4}, "below_conduction_edge_in_hse06_ev": {"mean": 4.34, "standard_deviation": 0.29, "sites": 4}, "above_valence_edge_by_site_in_hse06_ev": [0.73, 0.08, 0.22, 0.55]}], "u_by_charge_in_hse06_ev": {"+2": {"mean": -0.76, "standard_deviation": 0.12, "sites": 3}, "+1": {"mean": 2.57, "standard_deviation": 0.19, "sites": 3}, "0": {"mean": -1.75, "standard_deviation": 0.47, "sites": 4}}, "states_in_hse06": [{"charge": "+3", "sites_by_where_its_carriers_lie": {"on or beside the defect": 4}, "sites_where_it_is_the_lowest_of_the_charges_tried_somewhere_in_the_gap": 4, "sites_by_unpaired_electrons": {"0": 4}, "bonds_of_the_added_Au": {"O": {"mean_number": 4.0, "mean_length_angstrom": 2.01}, "La": {"mean_number": 0.5, "mean_length_angstrom": 3.37}}, "formation_energy_in_r2scan_ev": {"mean": -1.71, "standard_deviation": 1.15, "sites": 4}}, {"charge": "+2", "sites_by_where_its_carriers_lie": {"on or beside the defect": 3, "some trapped elsewhere in the film": 1}, "sites_where_it_is_the_lowest_of_the_charges_tried_somewhere_in_the_gap": 0, "sites_by_unpaired_electrons": {"1": 4}, "sites_by_element_with_most_spin": {"O": 3, "Au": 1}, "the_guests_spin_and_bonds_are_of": "the 3 of these sites with no carrier elsewhere", "spin_on_the_added_Au_where_the_state_has_unpaired_electrons": {"mean": 0.38, "standard_deviation": 0.04, "sites": 3}, "bonds_of_the_added_Au": {"O": {"mean_number": 3.3, "mean_length_angstrom": 2.12}, "La": {"mean_number": 0.3, "mean_length_angstrom": 2.98}}, "formation_energy_in_r2scan_ev": {"mean": -0.8, "standard_deviation": 0.73, "sites": 4}}, {"charge": "+1", "sites_by_where_its_carriers_lie": {"on or beside the defect": 4}, "sites_where_it_is_the_lowest_of_the_charges_tried_somewhere_in_the_gap": 4, "sites_by_unpaired_electrons": {"0": 4}, "bonds_of_the_added_Au": {"O": {"mean_number": 2.0, "mean_length_angstrom": 2.02}, "La": {"mean_number": 1.2, "mean_length_angstrom": 3.34}}, "formation_energy_in_r2scan_ev": {"mean": -0.38, "standard_deviation": 0.53, "sites": 4}}, {"charge": "0", "sites_by_where_its_carriers_lie": {"on or beside the defect": 4}, "sites_where_it_is_the_lowest_of_the_charges_tried_somewhere_in_the_gap": 0, "sites_by_unpaired_electrons": {"1": 4}, "sites_by_element_with_most_spin": {"Au": 4}, "spin_on_the_added_Au_where_the_state_has_unpaired_electrons": {"mean": 0.46, "standard_deviation": 0.06, "sites": 4}, "bonds_of_the_added_Au": {"La": {"mean_number": 3.2, "mean_length_angstrom": 3.17}, "O": {"mean_number": 1.0, "mean_length_angstrom": 2.18}}, "formation_energy_in_r2scan_ev": {"mean": 2.25, "standard_deviation": 0.54, "sites": 4}}, {"charge": "−1", "sites_by_where_its_carriers_lie": {"on or beside the defect": 4}, "sites_where_it_is_the_lowest_of_the_charges_tried_somewhere_in_the_gap": 4, "sites_by_unpaired_electrons": {"0": 4}, "bonds_of_the_added_Au": {"La": {"mean_number": 5.2, "mean_length_angstrom": 3.24}}, "formation_energy_in_r2scan_ev": {"mean": 3.25, "standard_deviation": 0.59, "sites": 4}}], "film": {"cells": 6, "atoms_in_a_cell": {"La": 42, "O": 63}, "atoms_of_all_its_cells_by_number_of_bonds_in_r2scan": {"La": {"5": 21, "6": 139, "7": 86, "8": 6}, "O": {"3": 15, "4": 277, "5": 82, "6": 4}}, "density_in_r2scan_rvv10_g_per_cm3": 6.2, "static_dielectric_constant_in_r2scan": 27.33, "electronic_dielectric_constant_in_r2scan": 4.31, "gap_in_hse06_ev": 4.76, "gap_in_r2scan_ev": 3.74, "cells_found_to_trap_one_hole_stably_with_nothing_added_in_hse06": "6 of 6", "level_of_that_hole_above_valence_edge_in_hse06_ev": {"mean": 0.87, "standard_deviation": 0.08, "sites": 6}, "cells_found_to_trap_one_electron_stably_with_nothing_added_in_hse06": "6 of 6", "level_of_that_electron_above_valence_edge_in_hse06_ev": {"mean": 4.09, "standard_deviation": 0.18, "sites": 6}}, "run_times": ["a batch of r²SCAN relaxations in our DFT code, 257 runs (105 to 106 atoms): 15 to 860 s each on 16 vCPUs (AMD EPYC).", "a batch of HSE06 relaxations in our DFT code, 48 runs (105 to 106 atoms): 42 to 817 s each on 16 vCPUs (AMD EPYC).", "a batch of HSE06 single points in our DFT code, 6 runs (106 atoms): 311 to 531 s each on 16 vCPUs (AMD EPYC)."]}